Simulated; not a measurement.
{"formula": "Ti6FeIr", "space_group": "I4/mmm", "property": "Mössbauer parameters", "of": {"nucleus": "193Ir"}, "method": {"name": "r²SCAN", "program": "dft", "known_error": "These runs use the DFT code's usual PAW data, as the ground state did."}, "notes": ["The hyperfine field rests on the calculated magnetic order, leaves out its orbital and dipolar parts, which can be as large, and isn't given as a value. It has hardly been tested at this nucleus, and may be several times off.", "Spin–orbit coupling is left out, which can move the gradients at and beside Ir. In our tests it moved some heavy elements' by next to nothing, and Bi's in Bi₂Se₃ by over half.", "The gradients are those of the magnetic state, whose order, uneven filling of the orbitals or slight distortion can give a site a gradient or an asymmetry that the structure's symmetry forbids.", "The remaining notes are on the crystal's structure and ground state.", "r²SCAN puts the magnetic metals Cr, Fe and Co too low in energy beside many of their compounds, so one that has been made can seem unstable, most of all where that element is among its competing phases.", "r²SCAN can give a metal moments that are too large, or that the real one lacks, and can choose the wrong order."], "caution": "The crystal's structure or ground state is in some doubt; see the notes after the results.", "values": {"sites": {"Ir": {"isomer_shift_mm_per_s": 2.42, "quadrupole_splitting_mm_per_s": -1.56, "Vzz_1e21_V_per_m2": -10.1, "asymmetry": 0, "Vzz_axis": "along c", "contact_hyperfine_field_T": null}}}, "structure": {"cell": {"a": 4.33, "c": 13.361}, "sites": [["Ti", "4e", 0, 0, 0.2482], ["Ti", "8g", 0, 0.5, 0.1129], ["Fe", "2a", 0, 0, 0], ["Ir", "2b", 0, 0, 0.5]], "relaxed_in": "r²SCAN", "starting_structure": "a calculated one from the Alexandria database"}, "ground_state": {"method": "r²SCAN", "program": "dft", "energy_above_hull_meV_per_atom": 61, "magnetic_order": "antiferromagnetic"}, "notes_on_the_results": {"notes": ["The parameters are for atoms at rest. Velocities are for the γ ray of 73 keV. The splitting has the sign of eQVzz, for the ground level's tabulated quadrupole moment Q of +751 mb (Stone, IAEA, INDC(NDS)-0833, 2021).", "At Ir the calculation gives a contact hyperfine field of size 74.8 T.", "By Löwdin's projections in the DFT code, Ir's d orbitals hold 8.01 electrons, and dxy + dx²−y² − (dxz + dyz)/2 − dz² is 0.00, with z along the axis of Vzz. These counts move charge from anions to cations, so they compare only between sites with like neighbours, and to about 0.03 electron. A positive imbalance makes Vzz more positive, but uneven p orbitals, which aren't counted, often outweigh it.", "The isomer shift is against Ir metal, from the density at the nucleus by a straight line that is fitted to the measured shifts of 7 sites. So few sites make the known error itself unsure, and five of them are complex ions, which we calculated in salts of our own choice.", "The remaining notes are on the crystal's structure and ground state.", "In its magnetic order, a distortion shifts atoms by up to 0.02 Å, which is averaged out in the structure that is given."]}, "run_times": {"this_property": ["r²SCAN single point with electric field gradients (32 atoms, 196 k-points, spin-polarised): 1.9 min on 16 vCPUs (AMD EPYC).", "r²SCAN single point with electric field gradients on a coarser k-mesh as a check (32 atoms, 98 k-points, spin-polarised): 3.0 min on 4 vCPUs (Intel Xeon).", "r²SCAN single point (32 atoms, 200 k-points, spin-polarised): 2.3 min on 16 vCPUs (AMD EPYC).", "Together these used 80 vCPU-minutes."]}}